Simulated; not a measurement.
{"material": "amorphous Hf₆₂Y₃₈ oxynitride with 41% N", "nominal_atomic_percent": {"Hf": 24.78, "N": 24.61, "O": 35.42, "Y": 15.19}, "how_its_cells_were_made": "The learned potential PET-MAD-S 1.6 cooled 6 melts of about 100 atoms (starting temperature 4400 to 4500 K) at 98 to 890 K/ps, with its pressure corrected to DFT's, to 45% of their starting temperature, and then to 300 K in a few ps. VASP, in r²SCAN+rVV10 without spin, then relaxed each glass's atoms and volume at 0 K. Springs kept the hot anions from pairing. So fast a quench leaves more disorder than a real glass has, and the composition may really crystallise or unmix.", "cells": 6, "density": {"method": "The volume that VASP's r²SCAN+rVV10 gave after the learned potential's quench.", "known_error": "It was 4% from the measured density (root mean square) in 45 oxide glasses and dense films.", "g_per_cm3": 7.9}, "thermal_conductivity": {"method": "Calculated by the harmonic theory of Allen and Feldman, in r²SCAN+rVV10 without spin, by our plane-wave PAW DFT code. That relaxed each cell's atoms again at its volume, to 0.003 eV/Å, and found its force constants by perturbation theory, at 500 eV and Γ. They were interpolated to 4×4×4 wavevectors, with the long-ranged forces of the Born charges. A mode's diffusivity sums its couplings to the others by the heat flux, and we gave that sum's delta function a Gaussian's standard deviation of 1 meV, which is four spacings of the lower half of the modes. The modes have Bose–Einstein statistics, and the structure is frozen at every temperature. Anharmonicity, the long free paths of sound waves, any electrons' heat and a film's interfaces are left out.", "known_error": "It usually reads low, and it failed its check on films. For about 55 bulk oxide glasses at room temperature, it gave a median 0.8 of the measured value, and 0.65 to 1.1 for eight in ten. About a quarter of those were measured as diffusivities, which we multiplied by our own heat capacities. For 19 oxide and nitride films the median was 0.8 too, but that range was 0.5 to 1.6, and it predicted the changes between one laboratory's films no better than assuming none. In–Zn and In–Ga–Zn oxides read 0.45 to 0.75, and no oxide of Hf or Zr could be checked. Other temperatures are nearly unchecked, and the cold values can be much lower still, as Si₃N₄'s was at 100 K.", "numerical_tests": "In tests on three to fourteen oxide cells each, other k-points, a higher cutoff or HSE06 moved the value at 300 K by under 2%. Twice the atoms moved Al₂O₃'s by 2%, and SiO₂'s by −1 ± 8%. VASP's force constants, with our own sum, agreed within 3% in two cells.", "cautions": ["Some of these results are doubtful; see the notes after them."], "at_300_k_w_per_m_k": 0.755, "its_standard_error_over_the_cells": 0.008, "by_cell_at_300_k_w_per_m_k": {"1": 0.743, "2": 0.76, "3": 0.789, "4": 0.757, "5": 0.729, "6": 0.754}, "thermal_diffusivity_at_300_k_mm2_per_s": 0.33, "by_temperature_w_per_m_k": {"100 K": 0.399, "150 K": 0.534, "200 K": 0.633, "250 K": 0.704, "300 K": 0.755, "400 K": 0.818, "500 K": 0.853, "600 K": 0.874}, "notes_on_the_results": {"cautions": ["In cells 1 and 3, the Bragg reflections are near or over our limit for a glass, so there may be some crystalline order.", "In cells 2 and 6, some interpolated modes away from Γ are imaginary, and are left out."]}}, "minimum_thermal_conductivity": {"method": "Cahill and Pohl's formula, for comparison, with the speeds of sound from Voigt's averages of VASP's r²SCAN+rVV10 elastic constants. For those a learned potential proposed how the ions follow a strain.", "known_error": "For about 75 oxides and nitrides, the value at 300 K was a median 1.0 times the measured one, and 0.7 to 1.6 for eight in ten. Such cells' Young's moduli average about a fifth under the measured ones, so the speeds are probably a tenth low.", "longitudinal_and_transverse_speeds_km_per_s": [4.74, 2.45], "at_300_k_w_per_m_k": 0.84, "at_high_temperature_w_per_m_k": 0.92}, "thermodynamics": {"method": "Our harmonic sums over the same r²SCAN+rVV10 modes of our DFT code, at constant volume.", "known_error": "They weren't checked against measurements. They leave out anharmonicity, expansion, the glass transition and the configurational entropy.", "heat_capacity_j_per_g_k": {"100 K": 0.129, "150 K": 0.188, "200 K": 0.232, "250 K": 0.265, "300 K": 0.289, "400 K": 0.319, "500 K": 0.336, "600 K": 0.346}, "vibrational_entropy_at_300_k_j_per_k_and_mole_of_atoms": 21.6, "zero_point_energy_mev_per_atom": 63.9}, "vibrations": {"method": "Our sums over the same harmonic r²SCAN+rVV10 modes and Allen–Feldman diffusivities of our DFT code, with the cells pooled. A participation ratio is 1 where all atoms share a mode's energy equally.", "known_error": "They weren't checked against measurements. In four cells of various glasses, VASP's wavenumbers agreed within about 5 cm⁻¹ (root mean square). So small a cell describes the lowest band poorly, and overstates a localised mode's participation ratio.", "columns": ["per cent of the modes", "their mean diffusivity in mm²/s", "per cent of the conductivity at 300 K", "their mean participation ratio at Γ", "per cent of the infrared intensity at Γ, by the Born charges of every cell"], "by_wavenumber_per_cm": {"0 to 50": [2.2, 0.784, 6.6, 0.18, 0.2], "50 to 100": [8.7, 0.477, 16.1, 0.26, 0.7], "100 to 150": [11.8, 0.396, 17.7, 0.28, 1.5], "150 to 200": [10.0, 0.345, 12.6, 0.31, 2.6], "200 to 250": [8.7, 0.258, 8.0, 0.32, 5.5], "250 to 300": [6.7, 0.211, 4.8, 0.29, 10.3], "300 to 350": [6.5, 0.252, 5.2, 0.28, 15.4], "350 to 400": [6.7, 0.288, 5.8, 0.28, 15.1], "400 to 450": [6.7, 0.295, 5.5, 0.28, 12.0], "450 to 500": [6.8, 0.288, 5.1, 0.27, 11.0], "500 to 550": [6.2, 0.282, 4.1, 0.26, 8.1], "550 to 600": [5.4, 0.283, 3.3, 0.26, 6.6], "600 to 650": [3.9, 0.285, 2.2, 0.22, 3.7], "650 to 700": [3.2, 0.296, 1.6, 0.22, 2.4], "700 to 750": [2.9, 0.234, 1.1, 0.17, 1.7], "750 to 800": [2.0, 0.104, 0.3, 0.09, 1.3], "800 to 850": [1.3, 0.08, 0.1, 0.05, 1.3], "850 to 900": [0.3, 0.041, 0.0, 0.03, 0.3], "900 to 950": [0.1, 0.019, 0.0, 0.02, 0.1]}}, "dielectric_response": {"method": "Perturbation theory in r²SCAN+rVV10 by our DFT code, on a shifted 2×2×2 mesh, with the ions' part from the harmonic modes at Γ. One soft mode can dominate that part in a cell, so these are medians over every cell.", "known_error": "These weren't themselves checked against measurements. In 356 oxide cells both constants were a median 2% above those of a method in VASP, whose static constant erred by about 25% against measured oxides. That one was 1.6 to 1.8 times too high for five of nine films with much La or Zr, and only 0.4 to 0.6 of the four highest measured constants, those of Nb₂O₅, SrTa₂O₆, LaLuO₃ and a bismuth borate.", "electronic_dielectric_constant": 5.25, "static_dielectric_constant": 21.9, "mean_born_charges_e": {"Hf": 4.57, "N": -3.19, "O": -2.61, "Y": 3.8}}, "notes_on_the_results": {"remarks": ["3 of the 6 melts showed Bragg peaks at first, and ended amorphous only when cooled again, faster."]}, "run_times": ["r²SCAN+rVV10 relaxation, perturbation theory with a field and Allen–Feldman sums in our DFT code, 6 runs (100 to 103 atoms): 854 to 1,031 s each on 16 vCPUs (AMD EPYC)."]}